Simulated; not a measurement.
{"formula": "Ta2RhIrGe2", "space_group": "Pm", "property": "Bader charges", "method": {"name": "r²SCAN, with Bader's analysis of the density", "program": "our DFT code", "known_error": "In our tests on over 100 crystals, our DFT code's and VASP's mean charges of an element differed by 0.01 e in the median, and by about 0.3 e at most, in perchlorates, where our DFT code's match a calculation with all the electrons."}, "notes": ["Sites are numbered by element in the order of the structure's list, and are given only where an element's atoms differ by 0.05 e or more.", "A Bader charge is not an oxidation state: in a salt it's usually smaller, and in an alloy it also counts how the atoms share the space.", "Our own script averages the atoms' charges, and gives any maximum of the density on a bond between two like atoms of a non-metal or metalloid to those atoms.", "The values leave out spin–orbit coupling.", "The remaining notes are on the crystal's structure and ground state.", "In an intermetallic compound, boride, carbide or silicide of a transition metal, the gap in r²SCAN can be too wide as well as too narrow."], "values": {"mean_charges_e": {"Ta": 1.56, "Rh": -1.31, "Ir": -1.65, "Ge": -0.08}, "charges_of_unlike_sites_e": {"Ta1": 1.52, "Ta2": 1.56, "Ta3": 1.59, "Ta4": 1.59, "Ta5": 1.56, "Ta6": 1.59, "Ta7": 1.54, "Ta8": 1.56, "Ge1": -0.01, "Ge2": -0.17, "Ge3": -0.07, "Ge4": -0.08, "Ge5": -0.15, "Ge6": -0.09, "Ge7": 0.06, "Ge8": -0.16}, "mean_basin_volumes_Å3": {"Ta": 14.5, "Rh": 19.8, "Ir": 22.6, "Ge": 17.2}}, "structure": {"cell": {"a": 7.299, "b": 4.214, "c": 13.975, "beta": 100.02}, "sites": [["Ta", "1a", 0, 0, 0], ["Ta", "1a", 0.2488, 0, 0.7499], ["Ta", "1a", 0.4988, 0, 0.5003], ["Ta", "1a", 0.7496, 0, 0.2487], ["Ta", "1b", 0.0012, 0.5, 0.5005], ["Ta", "1b", 0.2493, 0.5, 0.2486], ["Ta", "1b", 0.5, 0.5, 0.0006], ["Ta", "1b", 0.7513, 0.5, 0.7507], ["Rh", "1a", 0.1871, 0, 0.5628], ["Rh", "1a", 0.6875, 0, 0.0616], ["Rh", "1a", 0.9376, 0, 0.8131], ["Rh", "1b", 0.1867, 0.5, 0.0616], ["Ir", "1a", 0.4373, 0, 0.3122], ["Ir", "1b", 0.4376, 0.5, 0.8129], ["Ir", "1b", 0.6879, 0.5, 0.5627], ["Ir", "1b", 0.9373, 0.5, 0.3124], ["Ge", "1a", 0.1252, 0, 0.3758], ["Ge", "1a", 0.3742, 0, 0.1232], ["Ge", "1a", 0.6269, 0, 0.8757], ["Ge", "1a", 0.8771, 0, 0.6262], ["Ge", "1b", 0.1231, 0.5, 0.8753], ["Ge", "1b", 0.3729, 0.5, 0.6247], ["Ge", "1b", 0.6247, 0.5, 0.3749], ["Ge", "1b", 0.8743, 0.5, 0.1233]], "relaxed_in": "r²SCAN", "starting_structure": "a calculated one from the Open Quantum Materials Database"}, "ground_state": {"method": "r²SCAN", "program": "our DFT code", "energy_above_hull_meV_per_atom": 0, "magnetic_order": "none"}, "run_times": {"this_property": ["Our DFT code, r²SCAN single point with Bader charges (24 atoms, 100 k-points): 63 s on 16 vCPUs (AMD EPYC)."]}}